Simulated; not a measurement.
{"formula": "NaMnPdO4", "space_group": "Imma", "property": "band gap", "method": {"name": "HSE06, without phonons or spin–orbit coupling", "program": "dft", "known_error": "In our tests on 44 magnetic insulators of 3d metals, HSE06 missed the measured gap, mostly an edge of absorption, by 0.7 eV on average, and was usually too wide."}, "notes": ["HSE06's band edges were sought on its k-mesh, at points where the ground state's bands lie at or near their edges, and where its own levels pointed to a narrower gap. So a place that symmetry doesn't fix is usually taken from those bands, and is only rough.", "Coordinates of k are in the reciprocal axes of the conventional cell.", "The remaining notes are on the crystal's structure and ground state.", "r²SCAN+U can choose the wrong magnetic order, or give one to a crystal that really has none."], "structure": {"cell": {"a": 5.906, "b": 6.205, "c": 9.074}, "sites": [["Na", "4e", 0, 0.25, 0.6476], ["Mn", "4c", 0.25, 0.25, 0.25], ["Pd", "4a", 0, 0, 0], ["O", "8h", 0, 0.0447, 0.2216], ["O", "8i", 0.2173, 0.25, 0.0064]], "relaxed_in": "r²SCAN+U (U = 1.7 eV on Mn)", "starting_structure": "a calculated one from the Alexandria database"}, "values": {"band_gap_eV": 2.01, "gap_type": "indirect", "valence_top_at": "zone-boundary point k = (0.5, 0, 0.5)", "conduction_bottom_at": "zone-boundary point k = (0, 0, 1)", "least_direct_gap_eV": 2.45, "least_direct_gap_at": "near k = (0.5, 0.49, 0)", "sizes_of_the_largest_moments_within_atomic_spheres_μB": {"Mn": 3.4}}, "ground_state": {"method": "r²SCAN+U", "program": "dft", "energy_above_hull_meV_per_atom": 73, "band_gap_eV": 0.75, "magnetic_order": "antiferromagnetic"}, "run_times": {"this_property": ["HSE06 single point with band energies (14 atoms, 48 k-points, bands at 4 k-points, spin-polarised): 34 s on 16 vCPUs (AMD EPYC)."]}}